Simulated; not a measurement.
{"formula": "Pb2ZrTiO6", "space_group": "I4mm", "property": "surface energy and band edges", "of": {"face": "(1 1 2)", "terminations": ["O (out of 4 O), with 2 O at 1.50 Å beneath it as cut", "3 O (out of 4 O), with 2 Pb at 1.12 Å beneath it as cut"]}, "method": {"name": "r²SCAN on a slab", "program": "dft"}, "notes": ["The cut isn't flat, but goes round some atoms.", "The cut breaks 17.1 Pb–O (2.53 to 2.89 Å), 6.4 Ti–O (1.98 to 2.26 Å) and 2.1 Zr–O (2.43 Å) bonds per nm², for the two new faces together.", "The slab's two sides differ, so its energy and stress are their means, and any pair of numbers is in the order of the terminations.", "The slab is bare and stoichiometric. A learned potential (PET-OMat) chose its cut.", "The values leave out spin–orbit coupling.", "The remaining notes are on the crystal's structure and ground state.", "The gap in r²SCAN is typically 20 to 30% too narrow, by our tests."], "caution": "Some of these results are doubtful; see the notes after them.", "structure": {"cell": {"a": 5.679, "c": 8.428}, "sites": [["Pb", "4b", 0, 0.5, 0], ["Zr", "2a", 0, 0, 0.2235], ["Ti", "2a", 0, 0, 0.7208], ["O", "2a", 0, 0, 0.4527], ["O", "2a", 0, 0, 0.9351], ["O", "8c", 0.2427, 0.2427, 0.6829]], "relaxed_in": "r²SCAN", "starting_structure": "an ordered model of a disordered alloy, made by putting other elements into a structure from the Materials Project or the Crystallography Open Database and relaxing it with the learned potential PET-OMat", "slab": {"atoms": 60, "thickness_A": 17.4, "surface_cell": {"a": 5.82, "b": 8.03, "gamma": 90.0}}}, "values": {"mean_surface_energy_J_per_m2": null, "ionisation_energy_eV": null, "electron_affinity_eV": null}, "ground_state": {"method": "r²SCAN", "program": "dft", "energy_above_hull_meV_per_atom": 31, "magnetic_order": "none"}, "notes_on_the_results": {"notes": ["As cut, the slab has an electric field inside, from a polar cut or from charge that passes between its sides, and it wasn't relaxed. Another termination of this face needn't have one. Such a field tilts a slab's levels, and makes its energy depend on its thickness. So its figures are unreliable, and none is given as a value.", "The remaining notes are on the crystal's structure and ground state.", "Another structure of this formula, one from the Materials Project in space group P4mm, lies 10 meV per atom below the crystal."], "on_the_method": {"known_error": "None applies, since it gives no value."}}, "run_times": {"this_property": ["The learned potential PET-OMat, first guess at the structure, which DFT may not use (10 atoms): 10 s on 4 vCPUs (Intel Xeon).", "The learned potential PET-OMat, screening and relaxations of candidate slabs, 5 runs (at most 128 atoms): from 51 s (1 face) to 14 min (13 faces) on 16 vCPUs, summing to 22 min.", "r²SCAN single point, 16 runs: from 18 s (40 atoms, 12 k-points, cell with vacuum) to 12 min (160 atoms, 30 k-points, cell with vacuum) on 16 vCPUs (AMD EPYC), summing to 33 min.", "r²SCAN single point, 9 runs: from 10 s (10 atoms, 108 k-points) to 37 s (30 atoms, 16 k-points, cell with vacuum) on 4 vCPUs (AMD EPYC), summing to 2.9 min.", "r²SCAN relaxation in a fixed cell, 4 runs (cell with vacuum): from 20 s (30 atoms, 9 k-points, 8 steps) to 63 s (60 atoms, 6 k-points, 12 steps) on 16 vCPUs (AMD EPYC), summing to 2.3 min.", "r²SCAN single point with band energies, 2 runs (cell with vacuum): 43 s (50 atoms, 16 k-points, bands at 24 k-points) and 58 s (60 atoms, 12 k-points, bands at 22 k-points) on 16 vCPUs (AMD EPYC).", "r²SCAN single point with band energies (10 atoms, 75 k-points, bands at 1 k-point): 6 s on 4 vCPUs (AMD EPYC).", "HSE06 single point with band energies (10 atoms, 75 k-points, bands at 4 k-points): 24 s on 16 vCPUs (AMD EPYC).", "HSE06 single point, 2 runs (cell with vacuum): 3.6 min (30 atoms, 9 k-points) and 11 min (40 atoms, 6 k-points) on 16 vCPUs (AMD EPYC).", "Together these used 20 vCPU-hours.", "These runs were for 6 cuts of its faces together."]}}